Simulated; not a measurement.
{"formula": "Sc8Ru2Ga", "space_group": "Imm2", "property": "Mössbauer parameters", "of": {"nucleus": "99Ru"}, "method": {"name": "r²SCAN", "program": "dft", "known_error": "In our tests its isomer shifts missed 11 measured ones by 0.06 mm/s on average, of a range of 1.9."}, "notes": ["The parameters are for atoms at rest. Velocities are for the γ ray of 89.4 keV. The coupling is eQVzz, for the excited level's tabulated quadrupole moment Q of +231 mb (Stone, IAEA, INDC(NDS)-0833, 2021).", "The isomer shift is against Ru metal, from the density at the nucleus by a straight line that is fitted to the measured shifts of 11 sites. Four of those are complex ions, which we calculated in salts of our own choice. We haven't compared this nucleus's calculated couplings with measured ones."], "structure": {"cell": {"a": 4.807, "b": 14.65, "c": 6.443}, "sites": [["Sc", "2a", 0, 0, 0], ["Sc", "2b", 0, 0.5, 0.2155], ["Sc", "4d", 0, 0.166, 0.6317], ["Sc", "4d", 0, 0.2099, 0.0936], ["Sc", "4d", 0, 0.3877, 0.7765], ["Ru", "4d", 0, 0.3301, 0.3976], ["Ga", "2a", 0, 0, 0.4222]], "relaxed_in": "r²SCAN", "starting_structure": "a calculated one from the Alexandria database"}, "values": {"sites": {"Ru": {"isomer_shift_mm_per_s": 0.16, "quadrupole_coupling_mm_per_s": 0.52, "Vzz_1e21_V_per_m2": 6.65, "asymmetry": 0.5, "Vzz_axis": "towards a neighbouring Sc"}}}, "ground_state": {"method": "r²SCAN", "program": "dft", "energy_above_hull_meV_per_atom": 28, "magnetic_order": "none"}, "notes_on_the_results": {"notes": ["By Löwdin's projections, Ru's d orbitals hold 7.58 electrons, and dxy + dx²−y² − (dxz + dyz)/2 − dz² is −0.01, with z along the axis of Vzz. These counts move charge from anions to cations, so they compare only between sites with like neighbours, and to about 0.03 electron. A positive imbalance makes Vzz more positive, but uneven p orbitals, which aren't counted, often outweigh it."]}, "run_times": {"this_property": ["r²SCAN single point with electric field gradients, 2 runs (11 atoms): 15 s (432 k-points) and 30 s (1,024 k-points) on 16 vCPUs (AMD EPYC).", "r²SCAN single point (11 atoms, 432 k-points): 23 s on 16 vCPUs (AMD EPYC).", "Together these used 18 vCPU-minutes."]}}